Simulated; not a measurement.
{"formula": "CoGa3", "space_group": "P4_2/mnm", "property": "relaxed structure and ground state", "method": {"name": "optB88-vdW", "program": "VASP 6.6.1", "in_general": "The crystal is relaxed with density functional theory in VASP, a plane-wave PAW code, using optB88-vdW, a nonlocal van der Waals functional, with spin. DFT starts from a learned potential's guess (PET-MAD or PET-OMat) where that lies near the starting structure, and from the starting structure too where the guess goes far. A few collinear magnetic orders are tried wherever a moment survives, and the relaxation keeps the starting symmetry unless such an order lowers it. All this is at 0 K, for perfectly ordered crystals, without zero-point energy, spin–orbit coupling or a Hubbard U. VASP gives the energies, forces and stresses, and our own optimiser moves the atoms and the cell, with the stress corrected for the finite cutoff."}, "structure": {"cell": {"a": 6.265, "c": 6.501}, "sites": [["Co", "4f", 0.1571, 0.1571, 0], ["Ga", "4c", 0, 0.5, 0], ["Ga", "8j", 0.3489, 0.3489, 0.257]], "relaxed_in": "optB88-vdW", "starting_structure": "a measured one from the Crystallography Open Database", "before_relaxation": {"space_group": "P4_2/mnm", "cell": {"a": 6.23, "c": 6.431}, "sites": [["Co", "4f", 0.1538, 0.1538, 0], ["Ga", "4c", 0, 0.5, 0], ["Ga", "8j", 0.348, 0.348, 0.2546]]}}, "values": {"volume_Å3_per_atom": 15.95, "density_g_per_cm3": 6.98, "formation_energy_eV_per_atom": -0.225, "band_gap_eV": 0.0, "magnetic_order": "none"}, "measured": ["Measured at an unlisted temperature: a = 6.230 Å and c = 6.431 Å (Journal of Solid State Chemistry 164, 100, 2002; COD 1536084). The relaxed volume is 2.2% larger. In the measured cell, the relaxed fractional coordinates put every atom within 0.03 Å of its measured place."], "notes_on_the_results": {"notes": ["Relaxed CoGa₃: space group P4_2/mnm, 16 atoms in the primitive cell, 15.95 Å³ per atom, 6.98 g/cm³", "Neighbours: Co has 8 Ga (2 at 2.36, 2 at 2.38 and 4 at 2.50 Å) and 1 Co at 2.78 Å. Ga1 has 2 Co at 2.36 Å (180° apart) and 8 Ga (4 at 2.86 and 4 at 2.91 Å). Ga2 has 3 Co (1 at 2.38 and 2 at 2.50 Å) and 5 Ga (1 at 2.68, 2 at 2.86 and 2 at 2.91 Å).", "Formation energy: −0.225 eV per atom, from ferromagnetic hcp Co (space group P6_3/mmc) and α-Ga (space group Cmce).", "Magnetism: no moments. No lower state came from starting with parallel or opposed spins.", "Band gap (optB88-vdW): none, as the valence and conduction bands overlap, by at least 0.58 eV. The density of states at the Fermi level, averaged over about 0.1 eV, is 0.23 per eV per atom."]}, "run_times": {"this_calculation": ["VASP, optB88-vdW single point, 13 runs: from 53 s (16 atoms, 5×5×5 k-mesh, light settings) to 18 min (32 atoms, 75 k-points, spin-polarised, light settings) on 32 vCPUs, summing to 53 min.", "The learned potential PET-OMat, finite-difference Hessian to precondition DFT's relaxation (16 atoms): 9 s on 4 vCPUs (AMD EPYC).", "VASP, optB88-vdW relaxation (16 atoms, 5×5×5 k-mesh, 5 steps): 4.3 min on 32 vCPUs (AMD EPYC).", "VASP, optB88-vdW single point with band energies (16 atoms, 192 k-points, bands at 268 k-points): 11 min on 32 vCPUs (Intel Xeon).", "Together these used 37 vCPU-hours."]}}